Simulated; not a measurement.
{"formula": "CuScO2", "space_group": "R-3m", "property": "self-trapping of a carrier as a small polaron", "of": {"carrier": "hole"}, "method": {"name": "r²SCAN supercell at one k-point, searched from several distortions in PBEsol, with the carrier's self-interaction avoided by taking its energy from an orbital of the distorted, neutral cell and its forces from a run with a twentieth of it", "program": "VASP 6.6.1, with our DFT code for the permittivities", "known_error": "In 34 cases in oxides and halides, of which only three were free holes, it agreed with measurement on whether a carrier traps itself."}, "notes": ["A starting distortion around a single atom was calculated for Cu and O, and for no other element.", "The remaining notes are on the crystal's structure and ground state.", "r²SCAN binds monovalent Cu in oxides too weakly against divalent Cu and the metal, by about 0.1 eV for each Cu atom in our test against measurement. So it makes Cu₂O unstable against CuO and Cu, though the real one is stable.", "r²SCAN puts Cu's and Ag's filled d levels too high, so such a compound's gap is typically 0.8 to 1.5 eV too narrow, and can close."], "values": {"trapping_energy_eV": 0.0}, "structure": {"cell": {"a": 3.216, "c": 17.031}, "sites": [["Cu", "3a", 0, 0, 0], ["Sc", "3b", 0, 0, 0.5], ["O", "6c", 0, 0, 0.107]], "relaxed_in": "r²SCAN", "starting_structure": "a measured one from the Crystallography Open Database"}, "ground_state": {"method": "r²SCAN", "program": "our DFT code", "energy_above_hull_meV_per_atom": 12, "magnetic_order": "none"}, "notes_on_the_results": {"notes": ["The supercell has 60 atoms, and its images lie 9.6 Å apart. In that cell, at one mean-value k-point, away from Γ, VASP relaxed four starting distortions with PBEsol, in which none bound the hole, and then the likeliest of them with r²SCAN. In r²SCAN, at that k-point, the undistorted cell's highest filled orbital is 90% on Cu and 8% on O, counting only what lies within spheres about the atoms.", "No self-trapped hole was found. From the likeliest starting structure it spread too far to count as localised in both functionals, even when the forces that it exerts on the atoms were artificially increased. So the trapping energy is given as 0. A large polaron, wider than the cell, isn't ruled out."]}, "run_times": {"this_property": ["Our DFT code, r²SCAN single point (4 atoms, 196 k-points): 3 s on 4 vCPUs (AMD EPYC).", "Our DFT code, r²SCAN DFPT Γ-point phonons, permittivity and Born charges with their ground state (4 atoms, 338 k-points, further k-points of its own for the field's response): 13 s on 4 vCPUs (AMD EPYC)."]}}